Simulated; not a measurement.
{"formula": "LaIrSi2", "space_group": "Cmcm", "property": "electric field gradients and quadrupole couplings", "method": {"name": "r²SCAN", "program": "dft", "known_error": "These runs use's own PAW data, which differ from the ground state's."}, "notes": ["The gradients are for atoms at rest. Vzz is the tensor's principal value of largest size. A coupling is the size of eQVzz/h, for the isotope's tabulated quadrupole moment Q (Stone, IAEA, INDC(NDS)-0833, 2021). A site's number counts its element's sites in the structure's order.", "Spin–orbit coupling is left out, which can move the gradients at and beside Ir. In our tests it moved some heavy elements' by next to nothing, and Bi's in Bi₂Se₃ by over half."], "caution": "Some of these results are doubtful; see the notes after them.", "structure": {"cell": {"a": 4.346, "b": 16.932, "c": 4.231}, "sites": [["La", "4c", 0, 0.1063, 0.25], ["Ir", "4c", 0, 0.3201, 0.25], ["Si", "4c", 0, 0.46, 0.25], ["Si", "4c", 0, 0.7506, 0.25]], "relaxed_in": "r²SCAN", "starting_structure": "a calculated one from the Alexandria database"}, "values": {"sites": {"La": {"Vzz_1e21_V_per_m2": 4.31, "asymmetry": 0.27, "isotope": "139La", "quadrupole_coupling_size_MHz": 21.5, "highest_NQR_line_MHz": 4.57}, "Ir": {"Vzz_1e21_V_per_m2": 3.91, "asymmetry": 0.96, "Vzz_axis": "along a", "isotope": "191Ir", "quadrupole_coupling_size_MHz": 77.1, "highest_NQR_line_MHz": 44.0}, "Si1": {"Vzz_1e21_V_per_m2": 3.48, "asymmetry": 0.2}, "Si2": {"Vzz_1e21_V_per_m2": -1.82, "asymmetry": 0.82}}}, "ground_state": {"method": "r²SCAN", "program": "dft", "energy_above_hull_meV_per_atom": 0, "magnetic_order": "none"}, "notes_on_the_results": {"notes": ["By Löwdin's projections in the DFT code, Ir's d orbitals hold 8.11 electrons, and dxy + dx²−y² − (dxz + dyz)/2 − dz² is +0.01, with z along the axis of Vzz. These counts move charge from anions to cations, so they compare only between sites with like neighbours, and to about 0.03 electron. A positive imbalance makes Vzz more positive, but uneven p orbitals, which aren't counted, often outweigh it.", "The gradient at Ir is less sure than the known error says.", "At La, Si1 and Si2, a coarser mesh of k-points may change the gradient by up to a quarter, or by 0.04 × 10²¹ V/m² where it is small.", "Where the asymmetry is near 1, Vzz's sign and axis say little."]}, "run_times": {"this_property": ["r²SCAN single point with electric field gradients (8 atoms, 2,560 k-points): 1.7 min on 4 vCPUs (Intel Xeon).", "r²SCAN single point with electric field gradients on a coarser k-mesh as a check (8 atoms, 1,200 k-points): 65 s on 4 vCPUs (Intel Xeon).", "r²SCAN single point (8 atoms, 540 k-points): 25 s on 4 vCPUs (AMD EPYC).", "Together these used 13 vCPU-minutes."]}}